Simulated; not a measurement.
{"formula": "Ba4ErRu3O12", "space_group": "Cm", "property": "band gap and magnetic moments under pressure", "method": {"name": "r²SCAN, from cells of slightly less and more volume with the shape and atoms relaxed, at 0 K", "program": "our DFT code", "known_error": "In our tests of r²SCAN on nine mostly stiff crystals without moments, the gap's dE/d ln V was on average 1.0 eV from the measured one and its dE/dP 7 meV per GPa, though a soft crystal's error per GPa can be many times that, and those tests say nothing of a magnet's slopes; none of those tests used our PAW files with 4f in the core."}, "notes": ["With 4f held in the core, the band edges are those of the other electrons, and the real crystal may have a 4f level between them.", "The remaining notes are on the crystal's structure and ground state.", "The crystal's structure is within 0.1 Å of space group C2/m.", "Er is calculated as trivalent, with its 4f electrons held in the core, so their moment and levels are left out. Its PAW file is pslibrary's, regenerated with an added f projector that was set by agreement with VASP.", "r²SCAN can choose the wrong magnetic order, or give one to a crystal that really has none."], "caution": "Some of these results are doubtful; see the notes after them.", "structure": {"cell": {"a": 10.201, "b": 5.865, "c": 10.196, "beta": 108.93}, "sites": [["Ba", "2a", 0, 0, 0], ["Ba", "2a", 0.1566, 0, 0.4639], ["Ba", "2a", 0.414, 0, 0.2439], ["Ba", "2a", 0.5737, 0, 0.7112], ["Er", "2a", 0.2865, 0, 0.8553], ["Ru", "2a", 0.6971, 0, 0.0945], ["Ru", "2a", 0.7857, 0, 0.3538], ["Ru", "2a", 0.876, 0, 0.6158], ["O", "2a", 0.0717, 0, 0.7168], ["O", "2a", 0.5009, 0, 0.9944], ["O", "2a", 0.6767, 0, 0.4904], ["O", "2a", 0.8966, 0, 0.2194], ["O", "4b", 0.1664, 0.2639, 0.2295], ["O", "4b", 0.2341, 0.2632, 0.9808], ["O", "4b", 0.339, 0.263, 0.7287], ["O", "4b", 0.4078, 0.2695, 0.4801]], "relaxed_in": "r²SCAN", "starting_structure": "a calculated one from the Materials Project"}, "values": {"gap_slope_with_pressure_meV_per_GPa": -2.3, "gap_slope_with_log_volume_eV": 0.28, "least_direct_gap_slope_with_log_volume_eV": 0.28, "log_moment_slope_with_log_volume": 0.71, "hydrostatic_bulk_modulus_GPa": 121}, "ground_state": {"method": "r²SCAN", "program": "our DFT code", "energy_above_hull_meV_per_atom": 5, "band_gap_eV": 0.39, "magnetic_order_without_4f_moments": "antiferromagnetic", "kind_of_order_is_decided_in_this_method": false}, "notes_on_the_results": {"notes": ["With 1% less and more volume (steps of 0.01 in ln V), and the shape and atoms relaxed, in the same magnetic order, the pressure changes by +1.25 and −1.18 GPa, which is a bulk modulus of 121 GPa. Each 1% of volume changes a by 0.36%, b by 0.35% and c by 0.25%, and the angles too.", "The r²SCAN gap changes by −3 meV when squeezed and by +3 meV when stretched, so dE/d ln V is 0.28 eV and dE/dP is −2.3 meV per GPa.", "The gap stays direct, so the least direct gap has nearly the same slope.", "The integral of the spin density's size, which is 0.30 μB per atom, changes by −0.71% when squeezed and by +0.72% when stretched, so d ln m/d ln V is 0.71.", "Its elastic constants didn't settle whether the structure is mechanically stable, and these results are for it with its symmetry kept.", "A slope of under 1 eV in the volume is within the method's error, so even its sign is unsure.", "The remaining notes are on the crystal's structure and ground state.", "The crystal's relaxation began in space group R-3m with 20 atoms in the primitive cell, and didn't keep that symmetry.", "The magnetic order is undecided, since the states that were compared may fill their orbitals differently.", "Without a U, the gap in r²SCAN of a compound with moments on an open d shell can be several times too narrow.", "The ground state leaves out spin–orbit coupling, which is strong on Ru, and can change or remove the moments, and with them the order and any gap."]}, "run_times": {"this_property": ["Our DFT code, r²SCAN relaxation in a fixed cell, 7 runs (40 atoms, 80 k-points, spin-polarised): from 3.0 min to 10 min (both of those: 6 steps) on 16 vCPUs, summing to 31 min.", "Our DFT code, r²SCAN single point with band energies, 3 runs (40 atoms, 80 k-points, bands at 27 k-points, spin-polarised): 2.6 to 3.8 min each on 16 vCPUs (Intel Xeon), summing to 9.4 min.", "Together these used 11 vCPU-hours."]}}